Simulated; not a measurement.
{"formula": "La3Ag2Au", "space_group": "P4/mmm", "property": "optical response and colour of a metal", "method": {"name": "r²SCAN", "program": "dft", "known_error": "In our tests on 21 metals, its reflectance near 633 nm missed the measured one by 4 percentage points in the median, but by 19 to 28 in copper, TiN and AuAl₂, and in an earlier test by 38 in VN."}, "notes": ["The spectrum is that of independent particles, without local fields or spin–orbit coupling. The free electrons' damping isn't calculated, but taken as 0.1 eV. The transitions between bands are smeared by 0.1 eV, and their lifetimes, which would smooth peaks and dips, are left out.", "A reflectance is a flat surface's at normal incidence, and the colour is that of its mirror reflection in daylight. They and ε are means over polarisations. The film is free-standing and has that mean ε, and the sunlight is AM1.5G. The sphere is far smaller than the wavelength, and a value for a range is a mean over photon energy. The dip is the lowest clear local minimum from 390 to 750 nm, and its place is only rough.", "r²SCAN puts the filled d bands of Ag too high, so any transitions from them begin too low, in a true metal by some tenths of an eV. r²SCAN misplaces the f levels of La, so the transitions from or to them are unreliable.", "The lowest plasmon is taken as the first energy at which ε₁ rises through zero with an ε₂ under 2, or under 5 if that zero is sharp. The strongest peak of energy loss can lie far higher. Over 8 eV ε₁ often grazes zero, so the plasmon can be many eV wide, and another zero could have counted. Its energy hasn't been tested against measurement."], "structure": {"cell": {"a": 3.81, "c": 11.349}, "sites": [["La", "1a", 0, 0, 0], ["La", "2g", 0, 0, 0.3392], ["Ag", "2h", 0.5, 0.5, 0.166], ["Au", "1d", 0.5, 0.5, 0.5]], "relaxed_in": "r²SCAN", "starting_structure": "a calculated one from the Alexandria database"}, "values": {"unscreened_plasma_energy_of_free_electrons_eV": 4.86, "least_unscreened_plasma_energy_over_polarisations_eV": 4.48, "polarisation_of_plasmon_and_onset": "across c", "lowest_plasmon_eV": 10.66, "interband_onset_eV": null, "reflectance_percent": {"450 nm": 46, "550 nm": 61, "633 nm": 52, "650 nm": 52}, "permittivity_at_633_nm": {"ε1": -2.4, "ε2": 14}, "dip_in_reflectance": {"wavelength_nm": 630, "reflectance_percent": 52}, "interband_ε2": {"0.5 eV": 35, "0.75 eV": 28, "1 eV": 22, "1.25 eV": 18, "1.5 eV": 15, "2 eV": 14, "3 eV": 5.9, "5 eV": 8.2}, "plasmonic_quality_−ε1/ε2_at_633_nm": 0.17, "colour_CIELAB": {"L*": 80, "a*": -11, "b*": 10, "C*": 15}, "sunlight_absorbed_by_an_opaque_piece_percent": 40, "daylight_through_a_10_nm_film_percent": 32, "width_of_hyperbolic_range_eV": 0.0, "absorption_of_a_small_sphere_in_water_um2_per_um3": {"400 to 700 nm": 29, "700 to 1350 nm": 7.6}, "mean_interband_ε2_from_800_to_2500_nm": 23}, "ground_state": {"method": "r²SCAN", "program": "dft", "energy_above_hull_meV_per_atom": 26, "magnetic_order": "none"}, "notes_on_the_results": {"notes": ["The free electrons' plasma energy is 4.86 eV (5.0 across c and 4.5 along c). The plasmon is given for light polarised across c, where the crystal conducts best. That polarisation's ε₁ first rises through zero at 3.39 eV, but with an ε₂ of 5.5 that is too damped to count as a plasmon. The lowest zero that is sharp, or has little loss, is the plasmon at 10.66 eV.", "Up to 8 eV, the mean ε₂ of the transitions between bands has local peaks of 7.0 at 4.2 eV and 8.4 at 5.1 eV. For light polarised across c, the ε₂ of the transitions between bands is already over 1 at 0.3 eV, the lowest energy that is looked at, so no onset is given. A clear window, in which it stays under 1 just above the plasmon, is looked for only where the plasmon lies under 5 eV.", "Between 0.5 and 5 eV, a small sphere of it in water absorbs with its most prominent peak at 4.56 eV, where its cross-section for each volume is 54 μm² per μm³ and ε is 0.65 + 6.1i for the polarisation that absorbs most. The sphere's plasmon needs ε₁ near −3.5 and a small ε₂.", "From 5.14 eV to 5.38 eV, ε₁ is negative for one polarisation and positive for another. But to count as hyperbolic it has to be larger in size than ε₂ in both, and no such range is 0.05 eV wide. Within that stretch it comes nearest at 5.21 eV, where ε is 0.36 + 7.5i across c and −0.38 + 8.0i along c."]}, "run_times": {"this_property": ["r²SCAN single point with independent-particle optics (6 atoms, 384 k-points, 192-point k-mesh for the optics, 129 bands, k·p interpolation between the k-points): 75 s on 4 vCPUs (Intel Xeon)."]}}